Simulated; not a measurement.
{"formula": "CdZnTiO4", "space_group": "Cmcm", "property": "band gap", "method": {"name": "HSE06, without phonons or spin–orbit coupling, but for the values that name the coupling", "program": "dft"}, "notes": ["Coordinates of k are in the reciprocal axes of the conventional cell."], "structure": {"cell": {"a": 6.087, "b": 9.168, "c": 6.446}, "sites": [["Cd", "4a", 0, 0, 0], ["Zn", "4c", 0, 0.342, 0.25], ["Ti", "4c", 0, 0.6428, 0.25], ["O", "8f", 0, 0.2492, 0.5148], ["O", "8g", 0.2273, 0.5098, 0.25]], "relaxed_in": "r²SCAN", "starting_structure": "a calculated one from the Alexandria database"}, "values": {"band_gap_eV": 4.16, "gap_type": "indirect", "valence_top_at": "zone-boundary point k = (0, 1, 0)", "conduction_bottom_at": "Γ", "least_direct_gap_eV": 4.4, "least_direct_gap_at": "Γ", "band_gap_with_spin_orbit_eV": 4.16}, "ground_state": {"method": "r²SCAN", "program": "dft", "energy_above_hull_meV_per_atom": 83, "band_gap_eV": 3.09, "magnetic_order": "none"}, "notes_on_the_results": {"notes": ["Spin–orbit coupling doesn't change the gap in r²SCAN on this structure, and so is taken not to change HSE06's."], "on_the_method": {"known_error": "In our tests on 35 oxides of early transition metals to which it gave over 4 eV, HSE06's gap was always wider than the measured one, mostly an edge of absorption, by 1.0 eV on average."}}, "run_times": {"this_property": ["HSE06 single point with band energies (14 atoms, 36 k-points, bands at 4 k-points): 7 s on 16 vCPUs (AMD EPYC).", "r²SCAN+SOC single point with band energies (14 atoms, 48 k-points, with a search for the band edges over many further k-points): 6 s on 16 vCPUs (AMD EPYC).", "Together these used 3.5 vCPU-minutes.", "Of these, the runs added for a study of the band edges with spin–orbit coupling (methods run: r²SCAN+SOC) used 96 vCPU-seconds.", "A calculation may also rest on runs that weren't added for it."]}}